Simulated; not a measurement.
{"formula": "Ag5Mg3F12", "space_group": "P-62m", "property": "magnetic ordering temperature, exchange couplings and magnons", "method": {"name": "r²SCAN linear response, with a classical Monte Carlo", "program": "The DFT code and UppASD 6.0.2"}, "notes": ["These values belong to the calculated collinear order, which may well not be the real one, and another order would have others.", "The spins are turned slightly, with all the electrons free to relax, and the energy is mapped on E = −Σ J e·e over pairs of unit vectors, so a positive J favours parallel spins.", "The Curie–Weiss temperature is much rougher than an ordering temperature, and can have the wrong sign where couplings compete.", "A coupling's neighbours are the number of such pairs that an atom of its first site has, on average.", "An element's sites are numbered as they come in the structure.", "The remaining notes are on the crystal's structure and ground state.", "Without a U, r²SCAN can turn an insulating oxide or halide with moments into a metal.", "r²SCAN can give a metal moments that are too large, or that the real one lacks, and can choose the wrong order."], "caution": "Some of these results are doubtful; see the notes after them.", "structure": {"cell": {"a": 9.786, "c": 3.083}, "sites": [["Ag", "2c", "1/3", "2/3", 0], ["Ag", "3f", 0.2782, 0, 0], ["Mg", "3g", 0.6592, 0, 0.5], ["F", "3f", 0.5319, 0, 0], ["F", "3f", 0.7946, 0, 0], ["F", "6k", 0.213, 0.4459, 0.5]], "relaxed_in": "r²SCAN", "starting_structure": "a calculated one from the Alexandria database"}, "values": {"curie_temperature_K": 28, "mean_field_temperature_K": 50, "curie_weiss_temperature_K": 50, "model_keeps_the_order": true, "magnon_bandwidth_meV": 386, "spin_wave_stiffness_meV_Å2": 199, "exchange_stiffness_pJ_per_m": 0.25, "mean_spins_with_what_they_induce_μB": {"Ag1": 0.18, "Ag2": 0.15}, "chief_couplings": [{"pair": "Ag1–Ag1", "distance_Å": 3.08, "neighbours": 2, "J_meV": -0.16}, {"pair": "Ag1–Ag1", "distance_Å": 6.17, "neighbours": 2, "J_meV": -0.84}, {"pair": "Ag2–Ag2", "distance_Å": 3.08, "neighbours": 2, "J_meV": 0.25}, {"pair": "Ag2–Ag2", "distance_Å": 4.72, "neighbours": 2, "J_meV": 1.81}, {"pair": "Ag2–Ag2", "distance_Å": 6.17, "neighbours": 4, "J_meV": -0.34}, {"pair": "Ag2–Ag2", "distance_Å": 6.17, "neighbours": 2, "J_meV": 0.11}, {"pair": "Ag1–Ag2", "distance_Å": 3.56, "neighbours": 3, "J_meV": 1.04}, {"pair": "Ag1–Ag2", "distance_Å": 4.71, "neighbours": 6, "J_meV": 3.15}, {"pair": "Ag1–Ag2", "distance_Å": 6.99, "neighbours": 6, "J_meV": -0.24}, {"pair": "Ag1–Ag2", "distance_Å": 7.12, "neighbours": 6, "J_meV": -0.26}]}, "ground_state": {"method": "r²SCAN", "program": "dft", "energy_above_hull_meV_per_atom": 33, "magnetic_order": "ferromagnetic", "kind_of_order_is_decided_in_this_method": false}, "notes_on_the_results": {"notes": ["No d or f shell in it has a moment of over 0.25 μB, so the model takes the atoms with the largest moments for its spins. Such moments needn't act as rigid spins, so its temperatures may be far off.", "An oxide or a halide without a gap is often a false metal, whose couplings can be far from the real crystal's.", "In this calculation it is a metal. Divalent silver is like divalent copper, for which KCuF₃ came out over four times too warm, and it has hardly been tested here.", "All of one atom's couplings add up to: Ag1 +15.1, Ag2 +11.4 meV. The model fades them out between 12 and 24 Å, and each sum is of the faded ones, though the chief couplings are given whole. Couplings that aren't listed change these sums markedly.", "In the model this order is stable against every small turn, so no spiral, canting or other order lies lower.", "Moments this small change their size as they turn, which the model leaves out, so the temperatures may be wrong by a factor of two or more. Couplings that oppose this order cancel 45% of those that favour it. The Monte Carlo's figure is sensitive to errors in that share.", "The magnons are from linear spin-wave theory without anisotropy. The higher magnons would be broadened by the electrons' spin flips. The model holds these small moments at a fixed size, so its magnons may be far off.", "The response is on a k-mesh of 400 points, with a smearing of 0.1 eV.", "A metal's distant couplings converge slowly. In our test on 142 metals of up to 16 atoms, by the force theorem, a k-mesh 1.5 times as fine, with the couplings faded out by 36 Å, changed the mean-field temperature by a median 1%. It changed those stiffnesses and magnon speeds that we would give as values by a median 3%, and one in ten by over 14%, and it reversed the order's stability against small turns in 9 of the metals.", "The remaining notes are on the crystal's structure and ground state.", "The magnetic order is undecided, since the lowest states are too close to rank with confidence."]}, "run_times": {"this_property": ["r²SCAN single point (20 atoms, 81 k-points, spin-polarised, light settings): 31 s on 4 vCPUs (AMD EPYC).", "r²SCAN single point with exchange couplings (20 atoms, 400 k-points, spin-polarised): 8.4 min on 16 vCPUs (Intel Xeon).", "UppASD, classical Heisenberg Monte Carlo temperature scan with the model's ground state and spin waves (5 spins and 2,882 couplings per cell, supercells of some thousands of spins): 6.9 min on 2 vCPUs (AMD EPYC).", "Together these used 2.5 vCPU-hours."]}}